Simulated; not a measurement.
{"title": "First ligand exchange, on Si(100)-(2×1), with one NH₂ and one H on each dimer, and every NH₂ on the same side of the row: SiH(NMe₂)₃ binds at N–H and loses NMe₂ as HNMe₂", "sort": "first ligand exchange", "process": "Steps of this sort occur in a precursor's half-cycle of atomic layer deposition. These molecules and this surface are one of many combinations that were calculated for comparison, and need not be a working process.", "equation": "N–H* + SiH(NMe₂)₃ → N–SiH(NMe₂)₂* + HNMe₂", "notation": "A star marks what is bound to the surface. NMe₂ is dimethylamido.", "surface": "Si(100)-(2×1), with one NH₂ and one H on each dimer, and every NH₂ on the same side of the row", "molecules": ["SiH(NMe₂)₃, tris(dimethylamino)silane (3DMAS)", "HNMe₂, dimethylamine"], "series": [{"series": "on several surfaces: SiH(NMe₂)₃ binds at X–H and loses NMe₂ as HNMe₂", "what_changes": "the surface", "here": "Si(100)-(2×1), with one NH₂ and one H on each dimer, and every NH₂ on the same side of the row"}, {"series": "on Si(100)-(2×1), with one NH₂ and one H on each dimer, and every NH₂ on the same side of the row: a precursor of Si binds at N–H and loses NMe₂ as HNMe₂", "what_changes": "the rest of the precursor", "here": "SiH(NMe₂)₃"}], "method": {"slab": "The slab was cut from the bulk crystal, with 7 atomic layers and an H-capped back. The lowest 2 layers and their H are held. The top's arrangement is the lowest in DFT of several that annealing with the learned potential PET-MAD-S proposed. The cell has r²SCAN+rVV10's own lattice constants. For this record DFT relaxed all but the 32 held atoms of the slab's 88 (Si₅₆N₄H₂₈), in a periodic cell of 10.87 by 10.87 Å at 90° (1.18 nm²) that is 30 Å high. Any DFT that went into making the slab beforehand, as for its lattice constants, was done in our DFT code, another plane-wave PAW code.", "dft": "Plane-wave PAW DFT in VASP 6.6.1, with a cutoff of 500 eV, a 2×2 mesh of k-points shifted from Γ by 0.5 and 0.5 of a step, Gaussian smearing of 0.01 eV and a dipole correction. Each gas is one molecule in a box, at the same cutoff. The PAW datasets are VASP's C_GW_new, H_GW, N_GW_new and Si, whose projectors are applied in real space on slabs. Structures were converged on r²SCAN+rVV10's own forces, to 0.03 eV/Å unless a doubt says otherwise, by our optimiser, in which a learned potential only chooses the next point. Each energy is then a single point from a fresh start, with its total moment held at a whole number. Where a closed shell on a slab had orbitals that polarise easily, or a narrow gap, a start with opposed moments was tried too, and a triplet if that won, if the gap was narrow or, in r²SCAN+rVV10, if one atom had filled and empty levels close together. A molecule with a small gap was tried at other total moments. Other methods began from r²SCAN+rVV10's moments, and on a slab kept an open shell's total. The lowest state is given, and that search can miss a lower one. The values in HSE06-D3(BJ), rev-vdW-DF2 and RPBE are such single points on r²SCAN+rVV10's structures, and not those methods' own minima or saddles. RPBE has no dispersion term, so can put a state that dispersion binds, as it does a large adsorbed molecule, far too high. Short launches in RPBE start each run, seed its spins, and print the charges of r²SCAN+rVV10's orbitals, which they then hold still. Their energies and forces, of which VASP can warn, aren't used.", "search": "Paths were searched with the potential PET-MAD (PET-MAD-S 1.6, learned from r²SCAN without spin), with D3(BJ) added. From 2 choices of reacting atoms it relaxed 224 poses with the bonds half made, tried to climb from 32 of them to saddles, and drove the bonds from 20 other starts, and found 52 paths, repeats included. A second learned potential made 152 further searches for saddles and relaxed 200 poses of the adsorbed gas. The path that is given began as the second potential's proposal. 8 of the lowest paths were then tried in DFT. The record gives one that runs downhill from the gas if there is one, and otherwise the lowest, preferring those without side reactions. Each saddle has a negative curvature in DFT, and was followed down on both sides. A lower path, or another reaction altogether, may exist. Any barrier between the gas and the path's start wasn't searched for in DFT.", "clusters": "A value “on a cluster” is the slab's in HSE06-D3(BJ), plus the named method's less HSE06-D3(BJ)'s on C6H24N4Si2, which is cut from each structure around the reacting atoms, with H on its 3 cut bonds. A gas is its own cluster. Those runs are PySCF's, all-electron and scalar-relativistic (X2C), with density fitting and no counterpoise correction. The functionals are in x2c-TZVPPall with added diffuse functions, and the VV10 and rVV10 terms are evaluated on densities that were converged without them. Whatever the cluster leaves out, such as most of a molecule's binding by dispersion, stays the hybrid's. As a test of the cut, the change from r²SCAN+rVV10 to HSE06-D3(BJ) in the barrier differs by 0.01 eV between cluster and slab, or 1% of that value. In six other cases, ωB97M-V's values on a cluster lay a mean 0.07 eV (6%) from its values on the whole slab in our DFT code, mostly binding more, and 0.19 eV (25%) for one adsorption.", "zero_point_terms": "They are harmonic, from the vibrations of 17 atoms at and around the reacting bonds, with all the others held. Each is for r²SCAN+rVV10's own states, and needn't suit a method whose value is between others. None is given for a value whose free molecule isn't wholly among those atoms. DFT's are from central differences of 0.03 Å, which soften the turning of an X–H, so that a free H₂'s or HF's reads up to about 200i cm⁻¹. "}, "known_errors": ["This sort of step missed our check against measurements. Against 4 measured apparent activation energies, of silanes with silica's OH and of water with Al–CH₃, with zero-point terms added, r²SCAN+rVV10 was off by 0.27 eV on average (31% of their mean size), and too low in 2. On the same structures the error was 0.26 eV (30%) in HSE06-D3(BJ), 0.28 eV (33%) in rev-vdW-DF2, 0.48 eV (56%) in RPBE. Of 5 differences over 0.3 eV between those cases, r²SCAN+rVV10 had the right sign in 3, and was off by 0.45 eV (55%) on average. One reference was measured in supercritical CO₂, and one is our slope through two measured rates. No barrier of a metal precursor, or on a nitride, was checked. As a rough test of energies, one molecule's ligand exchanges in r²SCAN+rVV10 released this share of a whole cycle's measured heat, which includes the film's condensation: 72% for Al₂O₃. These checks, and any counts of repeated searches, are from calculations in our DFT code, another code. On our DFT code's structures for 81 cases, VASP's barriers and energies differed from that code's by a mean 0.016 eV in r²SCAN+rVV10 (1.4% of their mean size), by 0.009 eV or less in HSE06-D3(BJ) and RPBE (under 1%), and by 0.031 eV in rev-vdW-DF2 (3%). In the 38 quickest of 64 cases that were repeated whole, r²SCAN+rVV10's values differed by a median 0.013 eV (1%). But three of those searches ended with another path or site, and had values up to fourfold, or 1.5 eV, apart.", "In 97 random steps of this kind, searched with one potential, a second search with twice the tries found a path more than 0.1 eV lower, or one with no barrier, in 16, where barriers averaged 0.9 eV. Three slower ones hadn't ended, and neither search can find a mechanism that wasn't among its routes.", "In our DFT code, a finer k-mesh moved barriers and reaction energies by under 0.01 eV on average (under 1%), and by 0.17 eV at most.", "Energies are electronic ones, extrapolated to no smearing, with no zero-point, thermal or entropy terms and no spin–orbit coupling. They hold for this slab and coverage, and the slab's size wasn't varied for this case."], "reacting_bonds": {"site_and_mechanism": "at an NH₂ bonded to one Si, with that group's own hydrogen", "bonds_to_form": ["H87–N92", "Si89–N86"], "bonds_to_break": ["N86–H87"], "bonds_free_to_break_or_stay": ["Si89–N92"]}, "outcome": "One saddle was found on the path.", "values": [{"quantity": "barrier", "definition": "The energy of the saddle less that of the adsorbed complex. The path itself starts 0.13 eV above the latter, and no barrier between those two was calculated.", "eV": {"r²SCAN+rVV10": 1.22, "HSE06-D3(BJ)": 1.28, "rev-vdW-DF2": 1.14, "RPBE": 1.33, "ωB97M-V on a cluster": 1.32}, "agreement": "The slab's 3 methods with dispersion span 0.14 eV, or 11% of r²SCAN+rVV10's value.", "zero_point_term_to_add_eV": {"r²SCAN+rVV10": -0.05}}, {"quantity": "saddle's energy from the gas", "definition": "The energy of the saddle less that of the reactants apart. It's negative where the saddle lies below the gas's level.", "eV": {"r²SCAN+rVV10": 0.58, "HSE06-D3(BJ)": 0.6, "rev-vdW-DF2": 0.54, "RPBE": 1.76, "ωB97M-V on a cluster": 0.66}, "agreement": "The slab's 3 methods with dispersion agree on the sign, and span 0.06 eV, or 10% of r²SCAN+rVV10's value. RPBE, without dispersion, has the same sign as r²SCAN+rVV10."}, {"quantity": "reverse barrier", "definition": "The energy of the saddle less that of the path's end.", "eV": {"r²SCAN+rVV10": 1.33, "HSE06-D3(BJ)": 1.46, "rev-vdW-DF2": 1.26, "RPBE": 1.29, "ωB97M-V on a cluster": 1.51}, "agreement": "The slab's 3 methods with dispersion span 0.20 eV, or 15% of r²SCAN+rVV10's value.", "zero_point_term_to_add_eV": {"r²SCAN+rVV10": -0.08}}, {"quantity": "largest rise", "definition": "Each method's own largest rise from one state to a later one, between the reactants and the products, among the states that it calculated. In r²SCAN+rVV10 it's from the adsorbed complex to the saddle.", "eV": {"r²SCAN+rVV10": 1.22, "HSE06-D3(BJ)": 1.28, "rev-vdW-DF2": 1.14, "RPBE": 1.76, "ωB97M-V on a cluster": 1.32}, "agreement": "The slab's 3 methods with dispersion span 0.14 eV, or 11% of r²SCAN+rVV10's value.", "zero_point_term_to_add_eV": {"r²SCAN+rVV10": -0.05}}, {"quantity": "adsorption energy", "definition": "The energy of the adsorbed complex less that of the reactants apart. It's negative where the gas binds, before it reacts. Only places near the reacting sites were searched.", "eV": {"r²SCAN+rVV10": -0.64, "HSE06-D3(BJ)": -0.68, "rev-vdW-DF2": -0.6, "RPBE": 0.44, "ωB97M-V on a cluster": -0.66}, "agreement": "The slab's 3 methods with dispersion agree on the sign, and span 0.08 eV, or 13% of r²SCAN+rVV10's value. RPBE, without dispersion, has the opposite sign to r²SCAN+rVV10."}, {"quantity": "reaction energy", "definition": "The energy of the products apart less that of the reactants apart. It's negative where the step releases energy. The surface after was relaxed from this path's end, and may not be in its lowest form.", "eV": {"r²SCAN+rVV10": -0.44, "HSE06-D3(BJ)": -0.55, "rev-vdW-DF2": -0.43, "RPBE": 0.09, "ωB97M-V on a cluster": -0.52}, "agreement": "The slab's 3 methods with dispersion agree on the sign, and span 0.12 eV, or 27% of r²SCAN+rVV10's value. RPBE, without dispersion, has the opposite sign to r²SCAN+rVV10."}, {"quantity": "reaction energy to the lowest product found", "definition": "The same equation's energy, to the lowest product of a separate search over sites and conformers, which a learned potential proposed and DFT relaxed. No path to that product was calculated. This case's series take this value. Its route or site, before it relaxed: at an NH₂ bonded to one Si, with that group's own hydrogen. In it N86 is bonded to H88, Si89 and Si56; Si89 is bonded to H90, N110, N86 and N101. It's the lower of the two in r²SCAN+rVV10, but in RPBE the product of the plain reaction energy lies lower.", "eV": {"r²SCAN+rVV10": -0.5, "HSE06-D3(BJ)": -0.59, "rev-vdW-DF2": -0.48, "RPBE": 0.22}, "agreement": "The slab's 3 methods with dispersion agree on the sign, and span 0.11 eV, or 22% of r²SCAN+rVV10's value. RPBE, without dispersion, has the opposite sign to r²SCAN+rVV10."}, {"quantity": "reaction energy before anything leaves", "definition": "The energy of the path's end less that of the reactants apart.", "eV": {"r²SCAN+rVV10": -0.75, "HSE06-D3(BJ)": -0.86, "rev-vdW-DF2": -0.73, "RPBE": 0.48, "ωB97M-V on a cluster": -0.85}, "agreement": "The slab's 3 methods with dispersion agree on the sign, and span 0.13 eV, or 17% of r²SCAN+rVV10's value. RPBE, without dispersion, has the opposite sign to r²SCAN+rVV10."}, {"quantity": "desorption energy of what leaves", "definition": "The energy of the products apart less that of the path's end. It includes the surface's relaxation afterwards, and no barrier to it was searched for.", "eV": {"r²SCAN+rVV10": 0.31, "HSE06-D3(BJ)": 0.31, "rev-vdW-DF2": 0.29, "RPBE": -0.39, "ωB97M-V on a cluster": 0.33}, "agreement": "The slab's 3 methods with dispersion agree on the sign, and span 0.02 eV, or 6% of r²SCAN+rVV10's value. RPBE, without dispersion, has the opposite sign to r²SCAN+rVV10.", "zero_point_term_to_add_eV": {"r²SCAN+rVV10": -0.03}}], "rate_constants": {"about": "log₁₀ of rates in s⁻¹ over one saddle at one site, by harmonic transition-state theory. Each takes its method's energies, and r²SCAN+rVV10's quantum vibrations of the atoms that the zero-point terms cover, with those under 50 cm⁻¹ raised to that. The spread is that of the methods with dispersion. It isn't the whole error, since tunnelling, other paths, anharmonic motion and the other atoms' entropy are left out. None is given where a barrier is too low for the theory, or from a molecule that the method binds by under 3kT. They haven't been checked against measurements, and aren't rates of growth or etching.", "tables": [{"of": "From the adsorbed complex over the saddle. The molecule can desorb instead, so this doesn't rank gases by how readily they react.", "rates": [{"celsius": 100, "log10_per_second": {"r²SCAN+rVV10": -3.9, "HSE06-D3(BJ)": -4.8, "rev-vdW-DF2": -2.8, "RPBE": null, "ωB97M-V on a cluster": -5.3}, "spread_in_decades": 2.5}, {"celsius": 200, "log10_per_second": {"r²SCAN+rVV10": -0.6, "HSE06-D3(BJ)": -1.3, "rev-vdW-DF2": 0.2, "RPBE": null, "ωB97M-V on a cluster": -1.7}, "spread_in_decades": 1.9}, {"celsius": 300, "log10_per_second": {"r²SCAN+rVV10": 1.5, "HSE06-D3(BJ)": 1.0, "rev-vdW-DF2": 2.2, "RPBE": null, "ωB97M-V on a cluster": 0.6}, "spread_in_decades": 1.6}, {"celsius": 400, "log10_per_second": {"r²SCAN+rVV10": 3.0, "HSE06-D3(BJ)": 2.5, "rev-vdW-DF2": 3.6, "RPBE": null, "ωB97M-V on a cluster": 2.3}, "spread_in_decades": 1.3}]}, {"of": "Backwards from the path's end over the saddle. The molecule can desorb instead, so this doesn't rank gases by how readily they react.", "rates": [{"celsius": 100, "log10_per_second": {"r²SCAN+rVV10": -5.4, "HSE06-D3(BJ)": -7.0, "rev-vdW-DF2": -4.4, "RPBE": null, "ωB97M-V on a cluster": -7.8}, "spread_in_decades": 3.4}, {"celsius": 200, "log10_per_second": {"r²SCAN+rVV10": -1.8, "HSE06-D3(BJ)": -3.1, "rev-vdW-DF2": -1.1, "RPBE": null, "ωB97M-V on a cluster": -3.7}, "spread_in_decades": 2.6}, {"celsius": 300, "log10_per_second": {"r²SCAN+rVV10": 0.5, "HSE06-D3(BJ)": -0.5, "rev-vdW-DF2": 1.2, "RPBE": null, "ωB97M-V on a cluster": -1.0}, "spread_in_decades": 2.2}, {"celsius": 400, "log10_per_second": {"r²SCAN+rVV10": 2.2, "HSE06-D3(BJ)": 1.3, "rev-vdW-DF2": 2.7, "RPBE": null, "ωB97M-V on a cluster": 0.9}, "spread_in_decades": 1.8}]}]}, "notes": ["HSE06-D3(BJ)'s exact exchange is on VASP's coarser grid (PRECFOCK = Fast). "], "states": {"about": "All of these are r²SCAN+rVV10's, unless a key names another method. An atom's number is its place in the cell, and a bonded neighbour is any atom within about 1.3 times the sum of the covalent radii, which at a saddle can be a mere contact. Energies count from the surface before the step, with any arriving gas far away. An imaginary wavenumber is from DFT's curvature along a direction that the optimiser's model gave, so its size is roughly a lower limit. Stiff vibrations are the harmonic ones above 1300 cm⁻¹, of the atoms around the reacting bonds alone. A slab's gap and edges are those of the whole thin slab at its k-points, surface states and underside included, so they aren't the material's own. Those points omit Γ, so they can overstate even the slab's gap, and serve only to compare states. Where a molecule has no bound empty level, its LUMO is a state of its box. The dipole is the whole cell's, and is positive where its positive end is on top. Bader's charges are left out where their basins were doubtful, and on a slab with covalent bonds between like atoms, where their signs can mislead. Hirshfeld's are on another scale, and are usually several times smaller. ", "in_order": [{"state": "the surface before the step", "is": "a minimum", "lengths_Å": {"N86–H87": 1.01}, "stiff_vibrations_per_cm": [1567, 3480, 3567], "bonded_neighbours_Å": {"N86": "H88 1.01, H87 1.01, Si56 1.74", "H87": "N86 1.01"}, "hirshfeld_charges_e": {"N86": -0.3, "H87": 0.11}, "gap_eV": {"r²SCAN+rVV10": 1.52, "HSE06-D3(BJ)": 1.96}, "band_edges_from_the_vacuum_eV": {"r²SCAN+rVV10": {"highest_filled": -4.53, "lowest_empty": -3.01}, "HSE06-D3(BJ)": {"highest_filled": -4.82, "lowest_empty": -2.85}}, "dipole_e_Å": 0.43}, {"state": "the arriving gas", "is": "a molecule of SiC₆H₁₉N₃", "lengths_Å": {"Si89–N92": 1.71}, "bonded_neighbours_Å": {"Si89": "H90 1.49, N92 1.71, N110 1.72, N101 1.72", "N92": "C93 1.45, C91 1.45, Si89 1.71"}, "hirshfeld_charges_e": {"Si89": 0.41, "N92": -0.18}, "homo_lumo_gap_eV": {"r²SCAN+rVV10": 4.68, "HSE06-D3(BJ)": 5.06}}, {"state": "the adsorbed complex", "is": "a minimum off the path, the lowest that was found with the gas whole, which may lie at another site", "energy_eV": -0.64, "lengths_Å": {"Si89–N92": 1.71, "Si89–H79": 2.92, "C100–H75": 2.65}, "bonded_neighbours_Å": {"H75": "N73 1.01", "H79": "Si51 1.49", "Si89": "H90 1.50, N110 1.71, N92 1.71, N101 1.72", "N92": "C93 1.45, C91 1.45, Si89 1.71", "C100": "H103 1.09, H105 1.10, H104 1.10, N101 1.45"}, "hirshfeld_charges_e": {"H75": 0.1, "H79": -0.07, "Si89": 0.41, "N92": -0.18, "C100": -0.06}, "gap_eV": {"r²SCAN+rVV10": 1.52, "HSE06-D3(BJ)": 1.97}, "dipole_e_Å": 0.58}, {"state": "the path's start", "is": "a minimum", "energy_eV": -0.51, "lengths_Å": {"H87–N92": 2.3, "Si89–N86": 3.4, "N86–H87": 1.01, "Si89–N92": 1.73}}, {"state": "the saddle", "is": "a saddle", "energy_eV": 0.58, "lengths_Å": {"H87–N92": 1.14, "Si89–N86": 2.45, "N86–H87": 1.5, "Si89–N92": 1.87}, "angles_deg": {"N86–H87–N92": 140, "Si89–N92–H87": 89, "H87–N86–Si89": 61, "N92–Si89–N86": 69}, "imaginary_wavenumber_per_cm": 352, "bonded_neighbours_Å": {"N86": "H88 1.02, Si56 1.71", "H87": "N92 1.14", "Si89": "H90 1.47, N101 1.72, N110 1.74, N92 1.87", "N92": "H87 1.14, C93 1.47, C91 1.47, Si89 1.87"}, "hirshfeld_charges_e": {"N86": -0.35, "H87": 0.07, "Si89": 0.42, "N92": -0.08}, "gap_eV": {"r²SCAN+rVV10": 1.43, "HSE06-D3(BJ)": 1.89}, "dipole_e_Å": 0.94}, {"state": "the path's end", "is": "a minimum", "energy_eV": -0.75, "lengths_Å": {"H87–N92": 1.02, "Si89–N86": 1.73, "N86–H87": 3.22, "Si89–N92": 3.92}, "bonded_neighbours_Å": {"N86": "H88 1.02, Si89 1.73, Si56 1.74", "H87": "N92 1.02", "Si89": "H90 1.50, N110 1.70, N101 1.72, N86 1.73", "N92": "H87 1.02, C91 1.45, C93 1.45"}, "hirshfeld_charges_e": {"N86": -0.32, "H87": 0.07, "Si89": 0.42, "N92": -0.16}, "gap_eV": {"r²SCAN+rVV10": 1.57, "HSE06-D3(BJ)": 2.01}, "dipole_e_Å": 0.49}, {"state": "the surface after the step", "is": "a minimum", "lengths_Å": {"Si89–N86": 1.72}, "stiff_vibrations_per_cm": [2140, 3429], "bonded_neighbours_Å": {"N86": "H88 1.02, Si89 1.72, Si56 1.74", "Si89": "H90 1.49, N110 1.71, N101 1.71, N86 1.72"}, "hirshfeld_charges_e": {"N86": -0.32, "Si89": 0.42}, "gap_eV": {"r²SCAN+rVV10": 1.54, "HSE06-D3(BJ)": 1.99}, "band_edges_from_the_vacuum_eV": {"r²SCAN+rVV10": {"highest_filled": -4.37, "lowest_empty": -2.83}, "HSE06-D3(BJ)": {"highest_filled": -4.67, "lowest_empty": -2.69}}, "dipole_e_Å": 0.56}, {"state": "the leaving gas", "is": "a molecule of C₂H₇N", "lengths_Å": {"H87–N92": 1.01}, "bonded_neighbours_Å": {"H87": "N92 1.01", "N92": "H87 1.01, C93 1.45, C91 1.45"}, "hirshfeld_charges_e": {"H87": 0.1, "N92": -0.17}, "homo_lumo_gap_eV": {"r²SCAN+rVV10": 5.13, "HSE06-D3(BJ)": 5.61}}]}, "structures": {"about": "Positions in Å of the reacting groups and the atoms that hold them, with the vacuum along +z. The slab is periodic in its plane, so two bonded atoms may be printed a cell apart. The minima and saddles are r²SCAN+rVV10's.", "the path's start": "Si56 0.52 2.25 14.96; N86 0.20 2.88 16.54; H87 0.00 2.28 17.34; H88 -0.30 3.75 16.61; Si89 2.09 2.62 19.36; H90 2.70 2.25 18.05; C91 0.63 0.33 18.89; N92 0.65 1.67 19.46; C93 -0.26 1.79 20.59; H94 0.92 -0.44 19.64; H95 1.34 0.26 18.06; H96 -0.36 0.07 18.51; H97 -0.20 2.79 21.03; H98 -0.02 1.06 21.38; H99 -1.29 1.61 20.28; C100 0.29 4.79 19.26; N101 1.60 4.25 19.59; C102 2.51 5.28 20.04; H103 -0.39 3.99 18.98; H104 0.35 5.51 18.43; H105 -0.14 5.32 20.12; H106 2.62 6.08 19.29; H107 3.50 4.86 20.22; H108 2.16 5.75 20.97; C109 3.21 2.61 21.89; N110 3.35 2.32 20.48; C111 4.57 1.61 20.16; H112 2.28 3.16 22.08; H113 4.05 3.23 22.26; H114 3.19 1.69 22.50; H115 4.62 0.64 20.68; H116 4.62 1.43 19.09; H117 5.46 2.19 20.46", "the saddle": "Si56 0.49 2.26 15.03; N86 0.03 2.75 16.61; H87 -0.44 1.78 17.65; H88 -0.59 3.56 16.53; Si89 1.34 2.51 18.66; H90 2.29 2.17 17.59; C91 0.29 -0.06 18.48; N92 -0.12 1.34 18.65; C93 -1.11 1.48 19.73; H94 0.82 -0.41 19.38; H95 0.97 -0.14 17.62; H96 -0.59 -0.67 18.28; H97 -1.39 2.52 19.86; H98 -0.69 1.11 20.67; H99 -1.99 0.88 19.48; C100 -0.34 4.81 18.72; N101 0.84 4.08 19.14; C102 1.76 4.95 19.86; H103 -1.13 4.14 18.38; H104 -0.13 5.53 17.91; H105 -0.74 5.38 19.57; H106 2.01 5.85 19.27; H107 2.69 4.43 20.08; H108 1.32 5.29 20.81; C109 1.94 2.13 21.39; N110 2.30 1.96 20.00; C111 3.52 1.21 19.84; H112 1.04 2.74 21.49; H113 2.74 2.63 21.96; H114 1.76 1.16 21.89; H115 3.44 0.19 20.25; H116 3.77 1.12 18.78; H117 4.37 1.70 20.34", "the path's end": "Si56 0.53 2.15 15.04; N86 0.17 2.40 16.73; H87 -1.38 -0.07 18.08; H88 -0.65 1.95 17.10; Si89 1.36 2.98 17.84; H90 2.57 3.06 16.97; C91 0.24 -0.99 18.86; N92 -0.86 -0.06 18.96; C93 -1.77 -0.40 20.04; H94 0.86 -0.94 19.77; H95 0.88 -0.73 18.01; H96 -0.08 -2.04 18.74; H97 -2.63 0.28 20.02; H98 -1.27 -0.27 21.00; H99 -2.14 -1.44 20.00; C100 -0.27 5.27 17.84; N101 0.80 4.49 18.44; C102 1.41 5.16 19.57; H103 -0.68 4.76 16.98; H104 0.10 6.26 17.51; H105 -1.08 5.45 18.56; H106 1.78 6.16 19.29; H107 2.25 4.58 19.96; H108 0.69 5.30 20.39; C109 1.20 2.03 20.44; N110 1.90 2.08 19.18; C111 3.13 1.31 19.16; H112 0.28 2.62 20.39; H113 1.82 2.43 21.26; H114 0.91 1.00 20.70; H115 2.93 0.23 19.27; H116 3.66 1.46 18.22; H117 3.79 1.61 19.99"}, "run_times": ["search for the step's paths with the learned potential PET-MAD and D3(BJ) (117 atoms): 2,693 s on 16 vCPUs (Intel Xeon).", "first guesses at the step's saddles with the learned potential PET-MAD and D3(BJ) (117 atoms): 301 s on 16 vCPUs (Intel Xeon).", "searches for saddles and their ends with a learned potential, and not DFT, 3 runs (117 atoms): 25 to 142 s each on one shared H100.", "relaxations with a learned potential, and not DFT, 2 runs (107 to 117 atoms): 23 to 41 s each on one shared H100.", "checks of the proposed structures with the learned potential PET-MAD and D3(BJ), 2 runs (117 atoms): 86 to 327 s each on 8 vCPUs (AMD EPYC).", "search for the lowest product with the learned potential PET-MAD and D3(BJ) (117 atoms): 594 s on 16 vCPUs (AMD EPYC).", "single points of a molecule or a capped cluster in HSE06-D3(BJ), ωB97M-V, r²SCAN+rVV10, in a triple-zeta basis, in PySCF, 4 runs (7 to 29 atoms): 28 to 279 s each on 8 vCPUs (AMD EPYC, Intel Xeon).", "single points of a molecule or a capped cluster in HSE06-D3(BJ), ωB97M-V, r²SCAN+rVV10, in a triple-zeta basis, in PySCF, 3 runs (36 atoms): 282 to 327 s each on 16 vCPUs (AMD EPYC)."]}